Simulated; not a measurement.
{"defect": "Zn in place of Hf", "place": "1.7 Å into the amorphous HfO₂ from interface 2, amorphous In₃GaZn₂O₈ over amorphous HfO₂", "stack": "amorphous HfO₂ on amorphous In₃GaZn₂O₈", "series": ["Zn on the Hf site of amorphous HfO₂ in a stack of amorphous HfO₂ on amorphous In₃GaZn₂O₈, by its depth at interface 2, amorphous In₃GaZn₂O₈ over amorphous HfO₂"], "model": "The clean cell has 260 atoms and is 11.0 × 11.0 Å in the plane. It repeats 14 Å of amorphous In₃GaZn₂O₈ and 12 Å of amorphous HfO₂, with no vacuum. The periodic stack has 14 Å of amorphous In₃GaZn₂O₈ and 12 Å of amorphous HfO₂, with two abrupt interfaces and no hydrogen. Both glasses were melted and quenched together, with walls to keep their cations from mixing, on the learned potential NEP89, and then annealed on the learned potential PET-MAD, while a restraint kept the layers from polarising along the normal. This one was chosen from 8 that r²SCAN relaxed, by their energies, gaps, built-in fields and odd coordinations. It was quenched as InGaZnO₄, and In then replaced half of the Ga, evenly in depth and on the sites with more neighbours. r²SCAN aged it by keeping whichever of 812 local disturbances lowered it, and relaxed its atoms and its period at a fixed area. The glass rearranged on that replacement, with atoms moving by up to 2.3 Å, so a site may have other neighbours than in the InGaZnO₄ stack. The disorder of so small a cell leaves a built-in field of about 0.4 V/nm in the amorphous In₃GaZn₂O₈, in r²SCAN. It is one model of many possible local structures.", "method": "Plane-wave PAW DFT in our DFT code, with waves that fade out about a cutoff of 510 eV and end at 561, the one k-point (¼, ¼, ¼) and 0.01 eV of Gaussian smearing. The meta-GGA r²SCAN and the screened hybrid HSE06 each relaxed all the atoms, at a fixed lattice. The learned potential PET-MAD, which knows no charge, relaxed 44 starts near this site and proposed 15 forms. Rough neutral single points, and then the relaxed states' orbitals, suggested which charges could be stable with the Fermi level between about -0.2 and 3.9 eV on HSE06's scale below. No charge past ±4 was tried, nor past ±2 in a cell that differs from the clean one only by an O atom or an added H. r²SCAN relaxed the likeliest forms, and some that were built by rule, with the charge +4, +3, +2, +1, 0, −1 or −2. In each charge that it held, it also relaxed any new form among the lowest two that another learned potential found from those forms and 32 or more distortions. That search had two rounds, whose starts and forms are counted together, repeats included. The second had more and other distortions, and handed up to twice as many forms to r²SCAN. HSE06 relaxed the lowest of them and further starts, with the charge +2, +1, 0, −1 or −2. Each charge's lowest state was then solved again, in every functional, with a free spin and a search for lower electronic states. A charge counts only if it stays at the defect. Its periodic images are removed by this study's own solution of Komsa and Pasquarello's model, with a Gaussian charge and a fitted dipole between layers of calculated permittivity, lined up at the far atoms. As a check, HSE06 relaxed each state again in a cell of twice the area, without that search. A layer's band edges are calculated apart, in the same functional on a k-mesh, and lined up by the potential at its inner atoms. They are the bulk material's, and lack a thin layer's confinement, though a monolayer's are those of the lone sheet. A crystal's have r²SCAN's shift from spin–orbit coupling, which nothing else has, and a glass's lie in the tails of its bands. No energy has vibrations or temperature.", "known_errors": "Against 10 measured levels of dangling bonds at Si and SiC under SiO₂, HSE06 was 0.58 eV off on average (28% of the gap). That failed our check, as it did no better between like cases than predicting no change. On Si its +1/0 levels were on average 0.31 eV too low (28%), and its 0/−1 levels 0.13 eV too high (12%). On SiC those of a C adatom over a second-layer C, which may not be the measured centre, were 2.01 eV too high (62%). Against 46 measured levels of main-group defects in bulk crystals, placed in the middle of such stacks' channels, HSE06 gave a value for 43, and was 0.13 eV off on average (7% of the gap). That missed our marks, but beat predicting no change between like cases. Against 24 measured levels of transition metals placed likewise, HSE06 was 0.18 eV off on average (13% of the gap). That passed our check. Against 9 measured levels in insulators, which are less surely assigned, HSE06 gave a value for 7, and was 0.54 eV off on average (8% of the insulator's calculated gap), mostly too low. That missed our marks, but beat predicting no change between like cases. Against 36 measured valence offsets at insulators, HSE06 was 0.73 eV off on average (36% of their size), mostly too low. That missed our marks, but beat predicting no change between like cases. HSE06's isotropic hyperfine couplings were a median of 22% from 9 measured ones. That missed our marks, but beat predicting no change between like cases. A 4×4 k-mesh moved r²SCAN's formation energies of seven defects by up to 0.03 eV (about 1%) in a stack on Si that is 12 Å wide, and a Si vacancy's by 0.18 eV (about 5%) in one of 11 Å. The search for forms had one round unless the method says two, and it can miss a lower one, above all in a glass. After one round, a harder search put some charge over 0.1 eV lower in r²SCAN in 18 of 70 random defects, by 0.55 eV on average (19% of those formation energies) and up to 1.3. After two, a third round did so in 8 of 50 others, by 0.47 eV on average (23% of those formation energies) and up to 1.0. A state with fewer than two unpaired electrons had our DFT code's light search for lower electronic states, and its standard one lowered none of 180 such states. In 139 defects, VASP's r²SCAN levels on the same structures differed by 0.02 eV on average (0.8% of the first layer's HSE06 gap).", "notes": ["In HSE06's charge +2 and 0 the stack's own anions have bonded to each other (O183–O246 and O207–O238), which takes two holes. A level that makes such a bond may be the stack's own, and the search reaches it beside only some defects.", "A cell of twice the area moves HSE06's energy of charge −2 by +0.16 eV, so the values aren't converged to better than that.", "In a cell of twice the area, charge +2 relaxed to other bonds, which is part of its change there.", "The defect may have further levels in its own layer's wider gap, since a charge whose orbital lies in the bands of amorphous In₃GaZn₂O₈ can't be kept on it here.", "In HSE06 the valence band of amorphous HfO₂ reaches into the gap of amorphous In₃GaZn₂O₈, to 0.05 eV, so a level or a Fermi level under that lies in that band."], "conventions": "Edges, levels and orbitals count from each functional's own valence edge of amorphous In₃GaZn₂O₈, where that layer comes nearest to the defect. A formation energy has the Fermi level there, and exchanges atoms with hcp Zn and hcp Hf. A solid element has its r²SCAN structure, a dense k-mesh, and no spin unless it's Cr, Mn, Fe, Co or Ni. A hybrid's energy for a metal is a doubtful zero, as the program often warned there of an unstable state, and its search lowered Co and Ni by 0.1 to 0.3 eV an atom. Atoms keep their numbers in the clean stack. The near atoms' places count from the defect's centre, with z across the layers. Each is at its periodic image nearest that, so a bond may cross the cell's edge. An IAO charge is an atom's charge in our DFT code's intrinsic atomic orbitals. A distortion includes any shift of whole layers against each other, which so small a cell can exaggerate.", "the_site_in_the_clean_stack_in_HSE06": {"atoms": [{"atom": "Hf149", "bonds_angstrom": ["O 1.996", "O 2.037", "O 2.062", "O 2.147", "O 2.148", "O 2.152"], "iao_charge": 1.52}]}, "band_edges_eV": {"HSE06": {"amorphous In₃GaZn₂O₈": {"valence": 0.0, "conduction": 2.26}, "amorphous HfO₂": {"valence": 0.05, "conduction": 5.61}}, "HISS": {"amorphous In₃GaZn₂O₈": {"valence": 0.0, "conduction": 3.19}, "amorphous HfO₂": {"valence": 0.05, "conduction": 6.41}}, "TASK": {"amorphous In₃GaZn₂O₈": {"valence": 0.0, "conduction": 2.07}, "amorphous HfO₂": {"valence": -0.13, "conduction": 5.19}}, "r²SCAN": {"amorphous In₃GaZn₂O₈": {"valence": 0.0, "conduction": 1.18}, "amorphous HfO₂": {"valence": -0.05, "conduction": 4.39}}}, "lowest held charges as the Fermi level rises through the gap of amorphous In₃GaZn₂O₈": {"HSE06": ["+2", "0", "−2"], "HISS": ["+2", "0", "−2"], "TASK": ["+2", "0", "−2"]}, "charge_transition_levels": [{"charges": "+2/+1", "eV": {"HSE06": 1.79, "HISS": 2.32, "TASK": 0.5}, "against amorphous In₃GaZn₂O₈": {"in the gap": ["HSE06", "HISS", "TASK"]}, "in_HSE06": {"both_charges_can_be_the_lowest": false, "mass_weighted_distortion_angstrom_root_u": 9.6, "note": "The two charges differ in their bonds, so the distortion and any relaxation energy include that rebonding, which may have a barrier.", "note_on_the_distortion": "Its largest move is O131's, about 6 Å from the defect, and may be a rearrangement of the stack's own. The atoms within 5 Å of the defect give 6.0 Å√u.", "from the edges of amorphous In₃GaZn₂O₈, eV": {"over_valence": 1.79, "under_conduction": 0.47}, "from the edges of amorphous HfO₂, eV": {"over_valence": 1.74, "under_conduction": 3.81}, "eV in a cell of twice the area": 1.66}}, {"charges": "+2/0", "eV": {"HSE06": 1.33, "HISS": 1.8, "TASK": 0.27}, "against amorphous In₃GaZn₂O₈": {"in the gap": ["HSE06", "HISS", "TASK"]}, "in_HSE06": {"both_charges_can_be_the_lowest": true, "mass_weighted_distortion_angstrom_root_u": 13.6, "note": "The two charges differ in their bonds, so the distortion and any relaxation energy include that rebonding, which may have a barrier.", "from the edges of amorphous In₃GaZn₂O₈, eV": {"over_valence": 1.33, "under_conduction": 0.94}, "from the edges of amorphous HfO₂, eV": {"over_valence": 1.27, "under_conduction": 4.28}, "eV in a cell of twice the area": 1.37}}, {"charges": "+1/0", "eV": {"HSE06": 0.86, "HISS": 1.28, "TASK": 0.04, "r²SCAN": 0.18}, "against amorphous In₃GaZn₂O₈": {"in the gap": ["HSE06", "HISS", "TASK", "r²SCAN"]}, "in_HSE06": {"both_charges_can_be_the_lowest": false, "mass_weighted_distortion_angstrom_root_u": 8.7, "note": "The two charges differ in their bonds, so the distortion and any relaxation energy include that rebonding, which may have a barrier.", "from the edges of amorphous In₃GaZn₂O₈, eV": {"over_valence": 0.86, "under_conduction": 1.41}, "from the edges of amorphous HfO₂, eV": {"over_valence": 0.8, "under_conduction": 4.75}, "at the fixed atoms of charge +1": {"vertical_level_eV": 2.36, "relaxation_energy_eV": 1.5}, "at the fixed atoms of charge 0": {"vertical_level_eV": 0.22}, "eV in a cell of twice the area": 1.07}}, {"charges": "0/−1", "eV": {"HSE06": 2.0, "HISS": 2.61, "TASK": 0.58, "r²SCAN": 0.88}, "against amorphous In₃GaZn₂O₈": {"in the gap": ["HSE06", "HISS", "TASK", "r²SCAN"]}, "in_HSE06": {"both_charges_can_be_the_lowest": false, "mass_weighted_distortion_angstrom_root_u": 19.4, "that without the shift of the whole amorphous In₃GaZn₂O₈ against the rest": 17.5, "note": "The two charges differ in their bonds, so the distortion and any relaxation energy include that rebonding, which may have a barrier.", "from the edges of amorphous In₃GaZn₂O₈, eV": {"over_valence": 2.0, "under_conduction": 0.27}, "from the edges of amorphous HfO₂, eV": {"over_valence": 1.94, "under_conduction": 3.61}, "eV in a cell of twice the area": 1.98}}, {"charges": "0/−2", "eV": {"HSE06": 1.69, "HISS": 2.26, "TASK": 0.49, "r²SCAN": 0.72}, "against amorphous In₃GaZn₂O₈": {"in the gap": ["HSE06", "HISS", "TASK", "r²SCAN"]}, "in_HSE06": {"both_charges_can_be_the_lowest": true, "mass_weighted_distortion_angstrom_root_u": 22.0, "note": "The two charges differ in their bonds, so the distortion and any relaxation energy include that rebonding, which may have a barrier.", "from the edges of amorphous In₃GaZn₂O₈, eV": {"over_valence": 1.69, "under_conduction": 0.57}, "from the edges of amorphous HfO₂, eV": {"over_valence": 1.64, "under_conduction": 3.92}, "eV in a cell of twice the area": 1.73}}, {"charges": "−1/−2", "eV": {"HSE06": 1.38, "HISS": 1.91, "TASK": 0.39, "r²SCAN": 0.55}, "against amorphous In₃GaZn₂O₈": {"in the gap": ["HSE06", "HISS", "TASK", "r²SCAN"]}, "in_HSE06": {"both_charges_can_be_the_lowest": false, "mass_weighted_distortion_angstrom_root_u": 14.8, "note": "The two charges differ in their bonds, so the distortion and any relaxation energy include that rebonding, which may have a barrier.", "from the edges of amorphous In₃GaZn₂O₈, eV": {"over_valence": 1.38, "under_conduction": 0.88}, "from the edges of amorphous HfO₂, eV": {"over_valence": 1.33, "under_conduction": 4.22}, "at the fixed atoms of charge −1": {"vertical_level_eV": 2.99, "relaxation_energy_eV": 1.61}, "eV in a cell of twice the area": 1.48}}], "U = E(q+1) + E(q−1) − 2E(q), in eV, by q": {"+1": {"HSE06": -0.94, "HISS": -1.05, "TASK": -0.46}, "0": {"HSE06": 1.14, "HISS": 1.33, "TASK": 0.54, "r²SCAN": 0.7}, "−1": {"HSE06": -0.61, "HISS": -0.7, "TASK": -0.19, "r²SCAN": -0.33}}, "charge_states": [{"charge": "+2", "formation_energy_eV": {"HSE06": 6.3, "HISS": 5.72}, "in_HSE06": {"net_spin_moment_mu_B": 0, "atoms": [{"atom": "Zn261", "bonds_angstrom": {"O256": 1.919, "O244": 1.921, "O108": 1.962, "O238": 2.138}, "bond_angles_degrees": [85.1, 104.7, 105.1, 114.3, 120.6, 121.5], "iao_charge": 1.52}, {"atom": "In39", "bonds_angstrom": {"O125": 2.08, "O70": 2.125, "O225": 2.152, "O102": 2.171, "O181": 2.265}, "iao_charge": 1.19, "iao_charge_in_the_clean_stack": 1.18}, {"atom": "O61", "bonds_angstrom": {"Hf150": 2.07, "Hf151": 2.083, "In31": 2.158}, "bond_angles_degrees": [101.7, 105.8, 134.5], "iao_charge": -0.79, "iao_charge_in_the_clean_stack": -0.78}, {"atom": "O108", "bonds_angstrom": {"Zn261": 1.962, "Hf150": 2.056, "Hf156": 2.084}, "bond_angles_degrees": [106.1, 121.2, 130.1], "iao_charge": -0.92, "iao_charge_in_the_clean_stack": -0.78}, {"atom": "Hf148", "bonds_angstrom": {"O98": 2.017, "O99": 2.018, "O74": 2.025, "O216": 2.033, "O86": 2.214, "O94": 2.367}, "iao_charge": 1.57, "iao_charge_in_the_clean_stack": 1.54}, {"atom": "O131", "bonds_angstrom": {"Hf159": 2.026, "Hf176": 2.105, "Hf175": 2.269}, "bond_angles_degrees": [102.3, 103.1, 154.1], "iao_charge": -0.79, "iao_charge_in_the_clean_stack": -0.76}, {"atom": "Hf165", "bonds_angstrom": {"O223": 1.998, "O138": 1.998, "O187": 2.071, "O140": 2.107, "O127": 2.123, "O71": 2.188}, "iao_charge": 1.47, "iao_charge_in_the_clean_stack": 1.5}, {"atom": "Hf150", "bonds_angstrom": {"O108": 2.056, "O61": 2.07, "O100": 2.08, "O258": 2.113, "O225": 2.169, "O74": 2.191}, "iao_charge": 1.61, "iao_charge_in_the_clean_stack": 1.57}], "new_bonds_angstrom": {"In27–O240": 2.26, "In31–O61": 2.16, "Zn49–O99": 2.2, "O87–Hf177": 2.8, "O92–Hf180": 2.26, "O108–Zn261": 1.96, "O131–Hf175": 2.27, "Hf142–O199": 2.19, "O183–O246": 1.45, "O207–O238": 1.46, "O238–Zn261": 2.14, "O244–Zn261": 1.92, "O256–Zn261": 1.92}, "broken_bonds_angstrom": {"In39–O61": 3.37, "O108–Hf148": 3.27, "O131–Hf165": 3.15, "Hf150–O207": 2.9, "Hf155–O238": 3.74, "Hf159–O199": 3.77, "Hf167–O246": 3.05}, "largest_move_of_a_host_atom_angstrom": {"within 5 Å": 1.3, "beyond": 0.99}, "included_correction_for_periodic_images_eV": -0.03, "near_atoms_angstrom": {"Zn261": [0.03, -0.02, 0.09], "O108": [-1.08, 1.47, -0.55], "O244": [-0.2, -1.81, -0.58], "O256": [1.92, 0.19, 0.31], "O238": [-0.05, 0.13, 2.22], "O207": [-1.5, 0.26, 2.1], "O183": [-0.1, 0.02, -2.61], "Hf156": [-0.15, 2.17, -2.29], "O247": [1.91, 2.13, -1.72], "Hf175": [-0.11, -2.21, -2.62], "Zn46": [0.54, 1.87, 2.87], "Hf150": [-3.0, 1.74, 0.12], "O62": [-0.83, -2.62, 2.22], "Hf155": [3.16, -1.29, 0.94], "Hf169": [0.3, -3.55, 0.48], "In31": [-2.66, -1.71, 1.9], "Hf162": [3.35, 1.54, -0.28], "O61": [-3.65, -0.04, 0.96], "O99": [0.94, 3.37, 1.76], "O74": [-2.04, 3.42, 1.16], "O216": [-0.19, 3.98, -1.33], "O100": [-3.92, 0.64, -1.39], "O125": [4.18, 0.75, 1.43], "Hf148": [-0.37, 4.43, 0.65], "Hf151": [-4.79, -0.98, -0.5], "O86": [-1.35, -4.73, -0.1], "O258": [-3.79, 3.14, -1.25], "O98": [0.04, -5.08, 1.95], "O225": [-4.58, 2.79, 1.17], "O94": [1.54, -5.3, 0.05], "O131": [-0.14, -3.93, -4.1], "O181": [-3.74, 2.57, 3.64], "Hf176": [0.23, 5.41, -2.85], "In39": [5.28, 1.91, 2.77], "O138": [-1.85, -5.44, -2.66], "O70": [4.95, 0.36, 4.18], "Hf159": [-0.69, -3.04, -5.83], "O71": [-4.15, -4.24, -3.13], "O223": [-3.89, 3.86, -3.99], "O140": [-2.7, -3.57, -5.26], "O102": [4.8, 3.18, 4.46], "Hf165": [-2.86, -5.48, -4.39], "O187": [-2.0, 4.97, -6.19], "O127": [-4.63, -5.29, -5.54]}}, "change of HSE06's formation energy in a cell of twice the area, eV": 0.0}, {"charge": "+1", "formation_energy_eV": {"HSE06": 8.09, "HISS": 8.04, "r²SCAN": 9.01}, "in_HSE06": {"net_spin_moment_mu_B": 1, "atoms": [{"atom": "Zn261", "bonds_angstrom": {"O256": 1.919, "O244": 1.953, "O108": 1.978, "O238": 2.149, "O183": 2.161}, "iao_charge": 1.54}, {"atom": "O183", "bonds_angstrom": {"Hf175": 2.092, "Hf156": 2.118, "Zn261": 2.161}, "bond_angles_degrees": [98.1, 99.9, 159.3], "iao_charge": -0.54, "iao_charge_in_the_clean_stack": -0.76}, {"atom": "In39", "bonds_angstrom": {"O125": 2.064, "O70": 2.128, "O225": 2.16, "O102": 2.174, "O181": 2.253}, "iao_charge": 1.19, "iao_charge_in_the_clean_stack": 1.18}, {"atom": "O61", "bonds_angstrom": {"Hf150": 2.064, "Hf151": 2.087, "In31": 2.176}, "bond_angles_degrees": [101.3, 105.0, 135.1], "iao_charge": -0.8, "iao_charge_in_the_clean_stack": -0.78}, {"atom": "O108", "bonds_angstrom": {"Zn261": 1.978, "Hf150": 2.043, "Hf156": 2.149}, "bond_angles_degrees": [103.1, 121.8, 132.0], "iao_charge": -0.89, "iao_charge_in_the_clean_stack": -0.78}, {"atom": "Hf148", "bonds_angstrom": {"O74": 2.016, "O216": 2.017, "O99": 2.022, "O98": 2.05, "O86": 2.196, "O94": 2.395}, "iao_charge": 1.57, "iao_charge_in_the_clean_stack": 1.54}, {"atom": "Hf150", "bonds_angstrom": {"O108": 2.043, "O61": 2.064, "O100": 2.075, "O258": 2.105, "O225": 2.179, "O74": 2.191}, "iao_charge": 1.59, "iao_charge_in_the_clean_stack": 1.57}, {"atom": "O207", "bonds_angstrom": {"O238": 1.456, "In31": 2.281, "In27": 2.292}, "bond_angles_degrees": [95.7, 113.6, 116.5], "iao_charge": -0.48, "iao_charge_in_the_clean_stack": -0.83}], "new_bonds_angstrom": {"In27–O240": 2.27, "In31–O61": 2.18, "Zn49–O99": 2.17, "O92–Hf180": 2.37, "O108–Zn261": 1.98, "Hf142–O199": 2.3, "O183–Zn261": 2.16, "O207–O238": 1.46, "O238–Zn261": 2.15, "O244–Zn261": 1.95, "O256–Zn261": 1.92}, "broken_bonds_angstrom": {"In39–O61": 3.37, "O108–Hf148": 3.23, "Hf150–O207": 2.96, "Hf155–O238": 3.68, "Hf159–O199": 3.71}, "largest_move_of_a_host_atom_angstrom": {"within 5 Å": 1.2, "beyond": 0.79}, "hirshfeld_spins": {"O183": 0.68, "O108": 0.11}, "hyperfine_couplings_MHz": [{"atom": "O183", "isotope": "O-17", "isotropic": -46.3, "principal_values": [-279.7, 69.8, 71.0]}, {"atom": "O108", "isotope": "O-17", "isotropic": -29.4, "principal_values": [-71.3, -8.7, -8.2]}, {"atom": "O199", "isotope": "O-17", "isotropic": -11.5, "principal_values": [-40.2, 2.6, 2.9]}, {"atom": "Zn261", "isotope": "Zn-67", "isotropic": -30.2, "principal_values": [-34.5, -31.7, -24.4]}], "localised_orbitals": [{"eV": 2.08, "spin": "down", "filling": 0.0, "share_on_the_near_atoms": 0.82, "largest_shares": {"O183": 0.61, "O108": 0.11}}], "included_correction_for_periodic_images_eV": 0.0, "near_atoms_angstrom": {"Zn261": [0.03, -0.02, 0.11], "O108": [-1.1, 1.46, -0.56], "O244": [-0.4, -1.87, -0.34], "O256": [1.92, 0.22, 0.35], "O183": [0.03, -0.03, -2.05], "O238": [-0.04, 0.08, 2.26], "O207": [-1.48, 0.2, 2.11], "Hf156": [-0.09, 2.07, -2.36], "Hf175": [-0.21, -2.07, -2.41], "O247": [1.96, 2.15, -1.76], "Zn46": [0.55, 1.84, 2.85], "Hf150": [-3.01, 1.73, 0.09], "Hf155": [3.13, -1.28, 0.95], "Hf169": [0.26, -3.6, 0.56], "O62": [-0.87, -2.71, 2.33], "In31": [-2.65, -1.74, 1.87], "Hf162": [3.35, 1.57, -0.3], "O61": [-3.64, -0.03, 0.96], "O99": [0.94, 3.34, 1.74], "O216": [-0.18, 3.89, -1.31], "O74": [-2.05, 3.38, 1.16], "O100": [-3.93, 0.64, -1.42], "Hf148": [-0.39, 4.38, 0.63], "O125": [4.19, 0.77, 1.43], "In27": [-2.54, 0.87, 4.03], "Hf151": [-4.8, -0.97, -0.51], "O86": [-1.39, -4.77, -0.02], "O258": [-3.79, 3.14, -1.27], "O94": [1.49, -5.27, 0.01], "O225": [-4.59, 2.8, 1.15], "O98": [0.07, -5.15, 1.99], "O181": [-3.75, 2.56, 3.63], "In39": [5.28, 1.9, 2.76], "O70": [4.95, 0.35, 4.18], "O102": [4.8, 3.17, 4.46]}}, "change of HSE06's formation energy in a cell of twice the area, eV": -0.13, "higher_forms_without_the_electronic_search": {"HSE06": [{"eV_higher": 0.39, "net_spin_moment_mu_B": 1, "new_bonds_angstrom": {"In35–O186": 2.38, "O92–Hf180": 2.34, "O99–Hf162": 2.29, "O108–Zn261": 2.0, "Hf142–O199": 2.25, "O183–Zn261": 2.03, "O207–Zn261": 1.98, "O238–O256": 1.46, "O244–Zn261": 1.97, "O256–Zn261": 2.03}, "broken_bonds_angstrom": {"Zn53–O99": 2.48, "Hf158–O219": 3.26, "Hf159–O199": 3.78}}], "r²SCAN": [{"eV_higher": 0.17, "net_spin_moment_mu_B": 1, "new_bonds_angstrom": {"In35–O186": 2.38, "O92–Hf180": 2.34, "O99–Hf162": 2.29, "O108–Zn261": 1.96, "Hf142–O199": 2.25, "O183–Zn261": 1.96, "O207–Zn261": 1.97, "O238–O256": 1.49, "O244–Zn261": 1.97, "O256–Zn261": 2.08}, "broken_bonds_angstrom": {"Zn53–O99": 2.45, "Hf158–O219": 3.23, "Hf159–O199": 3.73}}]}}, {"charge": "0", "formation_energy_eV": {"HSE06": 8.95, "HISS": 9.32, "r²SCAN": 9.19}, "in_HSE06": {"net_spin_moment_mu_B": 0, "atoms": [{"atom": "Zn261", "bonds_angstrom": {"O256": 1.942, "O244": 1.984, "O108": 2.023, "O183": 2.029, "O238": 2.17}, "iao_charge": 1.54}, {"atom": "In32", "bonds_angstrom": {"O231": 2.119, "O70": 2.131, "O75": 2.143, "O192": 2.256, "O93": 2.261, "O233": 2.277}, "iao_charge": 1.17, "iao_charge_in_the_clean_stack": 1.17}, {"atom": "O230", "bonds_angstrom": {"Zn50": 1.897, "Hf155": 2.064, "In35": 2.136}, "bond_angles_degrees": [97.9, 127.4, 128.9], "iao_charge": -0.99, "iao_charge_in_the_clean_stack": -0.99}, {"atom": "In39", "bonds_angstrom": {"O125": 2.055, "O225": 2.165, "O70": 2.173, "O102": 2.179, "O181": 2.269}, "iao_charge": 1.18, "iao_charge_in_the_clean_stack": 1.18}, {"atom": "O61", "bonds_angstrom": {"Hf151": 2.07, "Hf150": 2.101, "In31": 2.179}, "bond_angles_degrees": [103.1, 104.8, 129.0], "iao_charge": -0.81, "iao_charge_in_the_clean_stack": -0.78}, {"atom": "Hf152", "bonds_angstrom": {"O67": 1.991, "O224": 2.026, "O233": 2.113, "O107": 2.145, "O111": 2.161, "O192": 2.216}, "iao_charge": 1.56, "iao_charge_in_the_clean_stack": 1.58}, {"atom": "O231", "bonds_angstrom": {"Zn44": 1.967, "In32": 2.119, "In24": 2.319, "In13": 2.329}, "bond_angles_degrees": [82.4, 90.6, 99.3, 119.5, 120.9, 141.6], "iao_charge": -0.98, "iao_charge_in_the_clean_stack": -0.95}, {"atom": "Hf155", "bonds_angstrom": {"O256": 2.014, "O230": 2.064, "O186": 2.081, "O192": 2.123, "O189": 2.142, "O125": 2.378, "O106": 2.453}, "iao_charge": 1.52, "iao_charge_in_the_clean_stack": 1.55}], "new_bonds_angstrom": {"In24–O231": 2.32, "In27–O240": 2.28, "In31–O61": 2.18, "In35–O230": 2.14, "In36–O222": 2.38, "Zn49–O99": 2.14, "O92–Hf180": 2.36, "O108–Zn261": 2.02, "Hf142–O199": 2.23, "O183–Zn261": 2.03, "O207–O238": 1.45, "O238–Zn261": 2.17, "O244–Zn261": 1.98, "O256–Zn261": 1.94}, "broken_bonds_angstrom": {"In32–O230": 3.25, "In39–O61": 3.26, "Hf152–O231": 3.2, "Hf155–O238": 3.71, "Hf159–O199": 3.71}, "largest_move_of_a_host_atom_angstrom": {"within 5 Å": 1.21, "beyond": 0.87}, "included_correction_for_periodic_images_eV": 0.0, "near_atoms_angstrom": {"Zn261": [0.0, 0.0, 0.0], "O256": [1.92, 0.2, 0.22], "O244": [-0.35, -1.93, -0.28], "O108": [-1.11, 1.62, -0.48], "O183": [-0.05, -0.04, -2.03], "O238": [-0.13, 0.17, 2.16], "O207": [-1.57, 0.3, 2.07], "Hf156": [-0.07, 1.98, -2.34], "Hf175": [-0.14, -1.96, -2.39], "O247": [1.99, 2.15, -1.79], "Zn46": [0.56, 1.84, 2.84], "Hf155": [3.05, -1.3, 0.94], "Hf150": [-2.99, 1.74, 0.15], "In31": [-2.61, -1.7, 1.87], "O62": [-0.83, -2.67, 2.34], "Hf169": [0.31, -3.64, 0.56], "Hf162": [3.35, 1.54, -0.33], "O61": [-3.72, -0.04, 1.0], "O186": [1.95, -2.98, 1.49], "O230": [2.4, -1.02, 2.88], "O189": [2.94, -2.49, -0.84], "In35": [0.47, -1.46, 3.67], "O106": [4.28, -0.3, -0.93], "O125": [4.16, 0.75, 1.42], "O111": [-3.74, -2.74, 0.11], "Hf151": [-4.81, -0.94, -0.51], "Zn50": [2.89, 0.34, 4.11], "O75": [-3.54, -0.87, 3.66], "Zn44": [2.55, -3.64, 3.22], "O225": [-4.62, 2.83, 1.17], "O192": [5.02, -2.01, 1.28], "O181": [-3.77, 2.58, 3.64], "O233": [-3.98, -3.29, 2.76], "In39": [5.27, 1.85, 2.75], "O67": [4.18, -4.79, 0.43], "O70": [4.88, 0.19, 4.11], "Hf152": [-5.11, -4.05, 1.15], "In32": [-5.49, -1.74, 3.46], "O224": [-4.23, -5.31, -0.17], "O231": [4.39, -3.47, 3.91], "O102": [4.79, 3.12, 4.45], "O107": [-4.85, 5.3, 2.49], "O93": [-4.95, -1.94, 5.65], "In13": [4.58, 5.21, 4.04], "In24": [4.82, -3.62, 6.19]}}, "change of HSE06's formation energy in a cell of twice the area, eV": 0.09, "higher_forms_without_the_electronic_search": {"HSE06": [{"eV_higher": 0.23, "net_spin_moment_mu_B": 0, "new_bonds_angstrom": {"O92–Hf180": 2.5, "O108–Zn261": 2.04, "Hf142–O183": 2.32, "Hf142–O199": 2.26, "O183–O256": 1.44, "O207–Zn261": 2.02, "O238–Zn261": 2.06, "O244–Zn261": 2.0, "O256–Zn261": 2.09}, "broken_bonds_angstrom": {"O108–Hf148": 3.35, "Hf156–O183": 3.18, "Hf159–O199": 3.37}}], "r²SCAN": [{"eV_higher": 0.04, "net_spin_moment_mu_B": 0, "new_bonds_angstrom": {"O92–Hf180": 2.46, "O108–Zn261": 2.04, "Hf142–O183": 2.33, "Hf142–O199": 2.27, "O183–O256": 1.48, "O207–Zn261": 2.01, "O238–Zn261": 2.06, "O244–Zn261": 2.01, "O256–Zn261": 2.07}, "broken_bonds_angstrom": {"O108–Hf148": 3.34, "Hf156–O183": 3.16, "Hf159–O199": 3.38}}, {"eV_higher": 0.24, "net_spin_moment_mu_B": 0, "new_bonds_angstrom": {"O108–Zn261": 2.02, "O183–O256": 1.49, "O207–Zn261": 2.01, "O238–Zn261": 2.04, "O244–Zn261": 1.99, "O256–Zn261": 2.09}, "broken_bonds_angstrom": {"O108–Hf148": 3.27, "O129–Hf159": 2.88}}, {"eV_higher": 0.46, "net_spin_moment_mu_B": 0, "new_bonds_angstrom": {"O99–Hf162": 2.29, "O108–Zn261": 1.99, "O183–Zn261": 2.05, "O207–Zn261": 2.06, "O238–O256": 1.5, "O244–Zn261": 1.98, "O256–Zn261": 2.05}, "broken_bonds_angstrom": {"Zn53–O99": 2.46, "Hf158–O219": 3.13}}, {"eV_higher": 0.59, "net_spin_moment_mu_B": 0, "new_bonds_angstrom": {"O108–Zn261": 2.02, "O207–Zn261": 2.04, "O238–Zn261": 2.18, "O244–Zn261": 1.99, "O256–Zn261": 2.02}, "broken_bonds_angstrom": {"O108–Hf148": 3.1}}]}}, {"charge": "−1", "formation_energy_eV": {"HSE06": 10.95, "HISS": 11.93, "r²SCAN": 10.07}, "in_HSE06": {"net_spin_moment_mu_B": 1, "atoms": [{"atom": "Zn261", "bonds_angstrom": {"O244": 2.003, "O256": 2.023, "O108": 2.05, "O207": 2.138, "O238": 2.145}, "iao_charge": 1.51}, {"atom": "O183", "bonds_angstrom": {"Hf175": 2.066, "Hf156": 2.141}, "bond_angles_degrees": [154.6], "iao_charge": -0.51, "iao_charge_in_the_clean_stack": -0.76}, {"atom": "O108", "bonds_angstrom": {"Hf156": 2.04, "Zn261": 2.05, "Hf150": 2.085}, "bond_angles_degrees": [108.0, 112.4, 137.0], "iao_charge": -0.9, "iao_charge_in_the_clean_stack": -0.78}, {"atom": "Hf148", "bonds_angstrom": {"O74": 2.006, "O99": 2.012, "O216": 2.014, "O98": 2.03, "O86": 2.254, "O94": 2.393}, "iao_charge": 1.56, "iao_charge_in_the_clean_stack": 1.54}], "new_bonds_angstrom": {"Zn49–O99": 2.2, "O108–Zn261": 2.05, "O207–Zn261": 2.14, "O238–Zn261": 2.15, "O244–Zn261": 2.0, "O256–Zn261": 2.02}, "broken_bonds_angstrom": {"O108–Hf148": 3.16}, "largest_move_of_a_host_atom_angstrom": {"within 5 Å": 0.47, "beyond": 0.4}, "hirshfeld_spins": {"O183": 0.69, "O246": 0.2}, "hyperfine_couplings_MHz": [{"atom": "O183", "isotope": "O-17", "isotropic": -55.2, "principal_values": [-289.1, 60.9, 62.8]}, {"atom": "O246", "isotope": "O-17", "isotropic": -62.4, "principal_values": [-136.0, -25.9, -25.3]}, {"atom": "O244", "isotope": "O-17", "isotropic": -10.5, "principal_values": [-24.5, -3.5, -3.4]}, {"atom": "O108", "isotope": "O-17", "isotropic": -4.5, "principal_values": [-11.2, -1.3, -1.1]}], "localised_orbitals": [{"eV": 2.81, "spin": "down", "filling": 0.0, "share_on_the_near_atoms": 0.74, "largest_shares": {"O183": 0.61, "O246": 0.18}}], "included_correction_for_periodic_images_eV": 0.07, "near_atoms_angstrom": {"Zn261": [-0.08, 0.02, 0.46], "O244": [-0.38, -1.8, -0.33], "O256": [1.87, 0.15, -0.08], "O108": [-1.04, 1.52, -0.54], "O183": [0.24, -0.07, -2.27], "O207": [-1.84, 0.28, 1.64], "O238": [1.03, -0.15, 2.29], "Hf156": [-0.09, 2.04, -2.27], "Hf175": [-0.35, -2.05, -2.4], "Zn46": [0.73, 1.68, 2.73], "Hf155": [2.94, -1.16, 1.07], "Hf150": [-2.96, 1.7, 0.25], "O247": [1.95, 2.3, -1.74], "Hf169": [0.23, -3.57, 0.55], "In31": [-2.57, -1.75, 1.91], "Hf162": [3.28, 1.56, -0.34], "O62": [-0.81, -2.71, 2.34], "O99": [0.95, 3.3, 1.73], "O216": [-0.21, 3.93, -1.29], "O74": [-2.06, 3.42, 1.21], "Hf148": [-0.38, 4.37, 0.67], "O86": [-1.44, -4.74, 0.03], "O94": [1.47, -5.27, -0.01], "O98": [0.08, -5.16, 2.0]}}, "change of HSE06's formation energy in a cell of twice the area, eV": 0.07, "higher_forms_without_the_electronic_search": {"HSE06": [{"eV_higher": 0.08, "net_spin_moment_mu_B": 1, "new_bonds_angstrom": {"Zn46–O125": 2.09, "Zn49–O99": 2.16, "O108–Zn261": 2.06, "O207–Zn261": 2.1, "O238–Zn261": 2.1, "O244–Zn261": 2.01, "O256–Zn261": 2.07}, "broken_bonds_angstrom": {"Zn46–O81": 3.17, "O108–Hf148": 3.1}}], "r²SCAN": [{"eV_higher": 0.07, "net_spin_moment_mu_B": 1, "new_bonds_angstrom": {"Zn46–O125": 2.08, "Zn49–O99": 2.16, "O108–Zn261": 2.05, "O207–Zn261": 2.1, "O238–Zn261": 2.1, "O244–Zn261": 2.01, "O256–Zn261": 2.06}, "broken_bonds_angstrom": {"Zn46–O81": 3.13, "O108–Hf148": 3.06}}]}}, {"charge": "−2", "formation_energy_eV": {"HSE06": 12.33, "HISS": 13.84, "r²SCAN": 10.62}, "in_HSE06": {"net_spin_moment_mu_B": 0, "atoms": [{"atom": "Zn261", "bonds_angstrom": {"O256": 1.917, "O244": 1.933, "O108": 1.983, "O183": 2.067}, "bond_angles_degrees": [79.9, 84.5, 90.8, 115.1, 117.4, 125.1], "iao_charge": 1.51}, {"atom": "In5", "bonds_angstrom": {"O250": 2.014, "O105": 2.059, "O249": 2.067, "O191": 2.406, "O260": 2.438}, "iao_charge": 1.18, "iao_charge_in_the_clean_stack": 1.2}, {"atom": "O195", "bonds_angstrom": {"In2": 2.118, "In15": 2.148, "Hf143": 2.178, "Hf144": 2.519}, "bond_angles_degrees": [84.4, 91.7, 94.3, 103.4, 115.3, 141.2], "iao_charge": -0.84, "iao_charge_in_the_clean_stack": -0.85}, {"atom": "In9", "bonds_angstrom": {"O132": 2.053, "O260": 2.139, "O65": 2.141, "O83": 2.213, "O121": 2.33, "O250": 2.388}, "iao_charge": 1.16, "iao_charge_in_the_clean_stack": 1.18}, {"atom": "O218", "bonds_angstrom": {"Ga20": 2.023, "In15": 2.081, "Zn42": 2.101}, "bond_angles_degrees": [96.5, 99.7, 156.6], "iao_charge": -0.94, "iao_charge_in_the_clean_stack": -0.91}, {"atom": "In39", "bonds_angstrom": {"O70": 2.083, "O125": 2.106, "O225": 2.12, "O102": 2.202, "O181": 2.289}, "iao_charge": 1.17, "iao_charge_in_the_clean_stack": 1.18}, {"atom": "O61", "bonds_angstrom": {"Hf151": 2.002, "Hf150": 2.127, "In31": 2.196}, "bond_angles_degrees": [101.7, 105.0, 113.5], "iao_charge": -0.78, "iao_charge_in_the_clean_stack": -0.78}, {"atom": "Zn46", "bonds_angstrom": {"O99": 1.944, "O238": 1.953, "O207": 2.021, "O81": 2.102}, "bond_angles_degrees": [88.0, 97.8, 99.0, 116.0, 122.6, 128.7], "iao_charge": 1.48, "iao_charge_in_the_clean_stack": 1.48}], "new_bonds_angstrom": {"In5–O260": 2.44, "In27–O240": 2.32, "In31–O61": 2.2, "Zn46–O207": 2.02, "Zn49–O99": 2.08, "Zn50–O238": 2.1, "Zn54–O96": 2.18, "O108–Zn261": 1.98, "Hf144–O195": 2.52, "O183–Zn261": 2.07, "O244–Zn261": 1.93, "O256–Zn261": 1.92}, "broken_bonds_angstrom": {"In5–O195": 3.3, "In9–O218": 2.84, "In39–O61": 3.03, "Zn46–O96": 2.87, "Zn53–O99": 2.55, "Zn54–O234": 2.36, "O108–Hf148": 3.13}, "largest_move_of_a_host_atom_angstrom": {"within 5 Å": 0.86, "beyond": 0.56}, "included_correction_for_periodic_images_eV": 0.21, "near_atoms_angstrom": {"Zn261": [0.02, -0.06, -0.1], "O256": [1.92, 0.16, 0.02], "O108": [-1.06, 1.53, -0.56], "O244": [-0.59, -1.9, -0.25], "O183": [0.12, -0.14, -2.16], "O207": [-1.67, 0.63, 1.9], "O238": [1.2, -0.13, 2.48], "Zn46": [0.1, 1.48, 2.36], "Hf156": [-0.07, 1.96, -2.36], "Hf175": [-0.36, -2.01, -2.43], "Hf150": [-2.9, 1.64, 0.29], "Hf155": [2.97, -1.2, 1.13], "O247": [1.97, 2.25, -1.74], "In31": [-2.57, -1.56, 1.94], "Hf169": [0.18, -3.58, 0.58], "O62": [-0.87, -2.66, 2.39], "Hf162": [3.32, 1.56, -0.32], "O99": [0.82, 3.19, 1.76], "O61": [-3.92, -0.02, 1.15], "O125": [3.87, 0.84, 1.6], "O81": [-0.76, 2.15, 4.15], "Hf151": [-4.76, -0.97, -0.4], "O225": [-4.63, 2.76, 1.19], "O181": [-3.73, 2.62, 3.66], "In39": [5.31, 1.83, 2.77], "O70": [4.96, 0.34, 4.18], "O102": [4.81, 3.13, 4.47], "O65": [-1.52, 0.24, 9.48], "Hf143": [-1.17, -4.17, -9.65], "O260": [-1.27, -3.04, 10.11], "O83": [-3.72, -1.38, 10.54], "In9": [-1.59, -1.17, 11.1], "O121": [0.7, -0.73, 11.27], "Zn42": [-2.86, -4.43, 10.68], "O105": [1.08, -4.75, 11.4], "O132": [-1.96, 0.39, 12.38], "O195": [-2.01, -4.67, -11.59], "Hf144": [-4.19, 5.49, -10.64], "In5": [-0.49, -3.77, 12.3], "In15": [-2.93, -2.83, -12.23], "Ga20": [-4.73, -2.34, 11.94], "O249": [-1.55, -5.49, 11.87], "O218": [-2.99, -3.25, 12.41], "O191": [1.0, -4.34, -12.58], "O250": [-0.77, -1.98, 13.18], "In2": [-2.21, 4.71, -12.93]}}, "change of HSE06's formation energy in a cell of twice the area, eV": 0.16, "higher_forms_without_the_electronic_search": {"HSE06": [{"eV_higher": 0.04, "net_spin_moment_mu_B": 0, "new_bonds_angstrom": {"Zn49–O99": 2.18, "O108–Zn261": 2.04, "O183–Zn261": 2.26, "O207–Zn261": 2.21, "O244–Zn261": 2.01, "O256–Zn261": 2.0}}], "r²SCAN": [{"eV_higher": 0.1, "net_spin_moment_mu_B": 0, "new_bonds_angstrom": {"Zn49–O99": 2.18, "O108–Zn261": 2.05, "O183–Zn261": 2.29, "O207–Zn261": 2.21, "O244–Zn261": 2.01, "O256–Zn261": 2.0}}, {"eV_higher": 0.14, "net_spin_moment_mu_B": 0, "new_bonds_angstrom": {"Zn46–O125": 2.09, "Zn49–O99": 2.14, "O108–Zn261": 2.11, "O183–Zn261": 2.28, "O207–Zn261": 2.14, "O238–Zn261": 2.22, "O244–Zn261": 2.05, "O256–Zn261": 2.06}, "broken_bonds_angstrom": {"Zn46–O81": 3.13}}]}}], "to_add_to_HSE06's_formation_energies_eV": {"with Hf from amorphous HfO₂ that is in equilibrium with the element O": -10.39}, "charges_tried_and_not_held": {"r²SCAN": {"+4": "a hole lay in the stack's own filled states, wholly or in part", "+3": "a hole lay in the stack's own filled states, wholly or in part"}}, "agreement_of_the_functionals": {"formation_energies_of_one_sign": "5 of 5"}, "run_times": ["r²SCAN relaxation in our DFT code, 25 runs (260 atoms): 135 to 1,833 s each on 16 vCPUs (AMD EPYC, Intel Xeon).", "search of the defect's forms with the learned potential PET-MAD, 2 runs (260 atoms): 259 to 277 s each on 16 vCPUs (AMD EPYC).", "r²SCAN single point with a search for lower states in our DFT code, 4 runs (260 atoms): 209 to 425 s each on 32 vCPUs (AMD EPYC, AMD EPYC 9755).", "r²SCAN rough single points on the proposed forms in our DFT code, 5 runs (260 atoms): 57 to 555 s each on 16 vCPUs (AMD EPYC, Intel Xeon).", "r²SCAN relaxation in our DFT code, 11 runs (260 atoms): 15 to 56 s each on one H100.", "relaxations with a learned potential, and not DFT, 7 runs (260 atoms): 9 to 21 s each on one shared H100.", "r²SCAN single point with a search for lower states in our DFT code, 2 runs (260 atoms): 18 to 19 s each on one H100.", "HSE06 relaxation in our DFT code (260 atoms): 35 s on one H200.", "HSE06 single point with a search for lower states in our DFT code (260 atoms): 1,199 s on 32 vCPUs (AMD EPYC).", "HSE06 relaxation in our DFT code, 15 runs (260 to 520 atoms): 24 to 329 s each on one H100.", "HSE06 single point with a search for lower states in our DFT code, 8 runs (260 atoms): 63 to 153 s each on one H100.", "HISS single point with a search for lower states in our DFT code, 5 runs (260 atoms): 81 to 95 s each on one H100.", "HISS single point with a search for lower states in our DFT code (260 atoms): 1,479 s on 32 vCPUs (AMD EPYC).", "TASK single point with a search for lower states in our DFT code, 5 runs (260 atoms): 18 to 22 s each on one H100.", "TASK single point with a search for lower states in our DFT code (260 atoms): 177 s on 32 vCPUs (AMD EPYC)."]}